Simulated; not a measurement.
{"series": "C at the asymmetric 86° boundary (8 -9 1 5)/(4 -3 -1 -15) of Ru (hcp)", "what_changes": "the coverage", "about": "These values are gathered from the members' own records, and the series may have further members that aren't given here. A pair of members is compared in the methods that have both. The methods disagree on it if two put it in opposite orders, each by more than any stated margin, and it's otherwise too close to tell if one is within that margin. Signs are counted likewise. A percentage is null where the mean size is within the margin. Agreement between methods doesn't show that they're right.", "quantities": [{"quantity": "the added specific resistance at 300 K, in fΩ m²", "methods_and_checks": ["Plane-wave DFT, of one flat boundary in a small repeat, which r²SCAN relaxed from learned potentials' proposals. Clean, it has about 0.81 fΩ m² in r²SCAN. A resistance is from the Landauer transmission, and leaves out the perfect crystals' ballistic one. We found no usable measurement of what a known amount of an impurity adds to a boundary's resistance. On elemental metals' clean boundaries this method missed its lab check, as in earlier studies, since real polycrystals resisted up to several times as much. These energies haven't been compared with measurements."], "members": [{"member": "1.93 per nm²", "r²SCAN": 0.012, "PBEsol": 0.011, "LAK": 0.012}, {"member": "3.86 per nm²", "note": "The host has changed its form, which the added resistance includes. With the guests taken out again, r²SCAN relaxes it to 0.79 eV a repeat above the clean form, where it has 0.74 fΩ m² against the clean form's 0.814.", "r²SCAN": -0.019, "PBEsol": -0.02, "LAK": -0.019}, {"member": "7.72 per nm²", "note": "The host has changed its form, which the added resistance includes. With the guests taken out again, r²SCAN relaxes it to 0.72 eV a repeat above the clean form, where it has 0.743 fΩ m² against the clean form's 0.814. Fewer than two of the independent searches ended on a form that r²SCAN puts within 0.03 J/m² of this one, so a lower one may well exist.", "r²SCAN": 0.044, "PBEsol": 0.042, "LAK": 0.044}], "agreement": {"margin": 0.01, "all methods": {"on_each_member's_sign": {"agree": 3, "disagree": 0}, "on_each_pair's_order": {"agree": 3, "disagree": 0}}, "PBEsol against r²SCAN": {"on_each_member's_sign": {"agree": 3, "disagree": 0}, "on_each_pair's_order": {"agree": 3, "disagree": 0}, "mean_difference": -0.00133, "mean_absolute_difference_as_percent_of_the_mean_size": 5.3, "mean_absolute_difference_in_changes_between_members_as_percent_of_their_mean_size": 1.6}, "LAK against r²SCAN": {"on_each_member's_sign": {"agree": 3, "disagree": 0}, "on_each_pair's_order": {"agree": 3, "disagree": 0}, "mean_difference": 0.0, "mean_absolute_difference_as_percent_of_the_mean_size": 0.0, "mean_absolute_difference_in_changes_between_members_as_percent_of_their_mean_size": 0.0}}}, {"quantity": "the segregation energy from the bulk, in eV for each guest, which favours the boundary if negative", "methods_and_checks": ["Plane-wave DFT, of one flat boundary in a small repeat, which r²SCAN relaxed from learned potentials' proposals. Clean, it has about 0.81 fΩ m² in r²SCAN. A resistance is from the Landauer transmission, and leaves out the perfect crystals' ballistic one. We found no usable measurement of what a known amount of an impurity adds to a boundary's resistance. On elemental metals' clean boundaries this method missed its lab check, as in earlier studies, since real polycrystals resisted up to several times as much. These energies haven't been compared with measurements."], "members": [{"member": "1.93 per nm²", "r²SCAN": -1.55, "PBEsol": -1.62, "RPBE": -1.36}, {"member": "3.86 per nm²", "note": "The host has changed its form, which the added resistance includes. With the guests taken out again, r²SCAN relaxes it to 0.79 eV a repeat above the clean form, where it has 0.74 fΩ m² against the clean form's 0.814.", "r²SCAN": -1.62, "PBEsol": -1.66, "RPBE": -1.41}, {"member": "7.72 per nm²", "note": "The host has changed its form, which the added resistance includes. With the guests taken out again, r²SCAN relaxes it to 0.72 eV a repeat above the clean form, where it has 0.743 fΩ m² against the clean form's 0.814. Fewer than two of the independent searches ended on a form that r²SCAN puts within 0.03 J/m² of this one, so a lower one may well exist.", "r²SCAN": -1.38, "PBEsol": -1.41, "RPBE": -1.19}], "agreement": {"margin": 0.1, "all methods": {"on_each_member's_sign": {"agree": 3, "disagree": 0}, "on_each_pair's_order": {"agree": 2, "disagree": 0, "too_close_to_tell": 1}}, "PBEsol against r²SCAN": {"on_each_member's_sign": {"agree": 3, "disagree": 0}, "on_each_pair's_order": {"agree": 2, "disagree": 0, "too_close_to_tell": 1}, "mean_difference": -0.0467, "mean_absolute_difference_as_percent_of_the_mean_size": 3.1, "mean_absolute_difference_in_changes_between_members_as_percent_of_their_mean_size": 16.7}, "RPBE against r²SCAN": {"on_each_member's_sign": {"agree": 3, "disagree": 0}, "on_each_pair's_order": {"agree": 2, "disagree": 0, "too_close_to_tell": 1}, "mean_difference": 0.197, "mean_absolute_difference_as_percent_of_the_mean_size": 13.0, "mean_absolute_difference_in_changes_between_members_as_percent_of_their_mean_size": 8.3}}}]}